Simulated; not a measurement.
{"series": "Binding of NH₃, to give M(II) with 6 × ammonia, at a net charge of +2", "what_changes": "the element M", "about": "These values are gathered from the members' own records, and the series may have further members that aren't given here. A pair of members is compared in the methods that have both. The methods disagree on it if two put it in opposite orders, each by more than any stated margin, and it's otherwise too close to tell if one is within that margin. Signs are counted likewise. A percentage is null where the mean size is within the margin. Agreement between methods doesn't show that they're right.", "quantities": [{"quantity": "log₁₀ K of binding, with 12 outer waters", "methods_and_checks": ["Single points in def2-TZVPD and SMD water, with any CCSD(T) in a local approximation (DLPNO) and near its basis limit, on B3LYP-D4's structures and vibrations of the lowest forms that a learned potential proposed, at 25 °C. Any CCSD(T) has ωB97M-V's outer waters. All methods share their arrangements, which scatter by about 6 kJ/mol a solute, so small differences between members may be chance. Against 553 binding constants that were measured, or follow from measured constants, ωB97M-V's values with 12 outer waters were 2.5 powers of ten off on average (50% of their mean size), with a mean error of +1.8. The other methods' average misses were: PBE0-D3(BJ) 3.3, r²SCAN-D4 2.9, CCSD(T) 2.5 (on 131). Between like-charged cases that differ only in the ion or the ligand, the 2741 changes were off by 67% of their measured mean size, and 92% of the 1754 of a power of ten or more had the right sign. Within one oxidation state, the 2708 changes were off by 67% of their measured mean size, and 92% of the 1736 of a power of ten or more had the right sign. The check of ωB97M-V, whose marks were 2 powers of ten, 50% and 85%, was missed."], "members": [{"member": "Mn", "note": "[Mn(NH₃)₅(H₂O)]²⁺ + NH₃ ⇌ [Mn(NH₃)₆]²⁺ + H₂O.", "ωB97M-V": 2.3, "PBE0-D3(BJ)": 1.1, "r²SCAN-D4": 1.9}, {"member": "Fe", "note": "[Fe(NH₃)₅(H₂O)]²⁺ + NH₃ ⇌ [Fe(NH₃)₆]²⁺ + H₂O.", "ωB97M-V": 2.7, "PBE0-D3(BJ)": 2.4, "r²SCAN-D4": 2.9}, {"member": "Co", "note": "[Co(NH₃)₅(H₂O)]²⁺ + NH₃ ⇌ [Co(NH₃)₆]²⁺ + H₂O. Its record lists a doubt.", "ωB97M-V": 0.8, "PBE0-D3(BJ)": 0.1, "r²SCAN-D4": -0.1}, {"member": "Ni", "note": "[Ni(NH₃)₅(H₂O)]²⁺ + NH₃ ⇌ [Ni(NH₃)₆]²⁺ + H₂O.", "ωB97M-V": 1.0, "PBE0-D3(BJ)": -0.7, "r²SCAN-D4": -1.4}, {"member": "Cu", "note": "[Cu(NH₃)₅]²⁺ + NH₃ ⇌ [Cu(NH₃)₆]²⁺.", "ωB97M-V": -1.9, "PBE0-D3(BJ)": -3.2, "r²SCAN-D4": -3.0}, {"member": "Zn", "note": "[Zn(NH₃)₅]²⁺ + NH₃ ⇌ [Zn(NH₃)₆]²⁺.", "ωB97M-V": 0.2, "PBE0-D3(BJ)": -2.6, "r²SCAN-D4": -2.0, "CCSD(T)": -0.9}, {"member": "Ru", "note": "[Ru(NH₃)₅(H₂O)]²⁺ + NH₃ ⇌ [Ru(NH₃)₆]²⁺ + H₂O.", "ωB97M-V": 4.9, "PBE0-D3(BJ)": 6.6, "r²SCAN-D4": 5.8, "CCSD(T)": 5.5}, {"member": "Hg", "note": "[Hg(NH₃)₅]²⁺ + NH₃ ⇌ [Hg(NH₃)₆]²⁺.", "ωB97M-V": -2.0, "PBE0-D3(BJ)": -3.0, "r²SCAN-D4": -1.9, "CCSD(T)": -3.3}, {"member": "Pb", "note": "[Pb(NH₃)₅]²⁺ + NH₃ ⇌ [Pb(NH₃)₆]²⁺. Its record lists a doubt.", "ωB97M-V": -3.0, "PBE0-D3(BJ)": -5.3, "r²SCAN-D4": -5.1, "CCSD(T)": -3.4}], "agreement": {"margin": 0.5, "all methods": {"on_each_member's_sign": {"agree": 6, "disagree": 1, "too_close_to_tell": 2}, "on_each_pair's_order": {"agree": 30, "disagree": 0, "too_close_to_tell": 6}}, "PBE0-D3(BJ) against ωB97M-V": {"on_each_member's_sign": {"agree": 6, "disagree": 1, "too_close_to_tell": 2}, "on_each_pair's_order": {"agree": 32, "disagree": 0, "too_close_to_tell": 4}, "mean_difference": -1.07, "mean_absolute_difference_as_percent_of_the_mean_size": 69.1, "mean_absolute_difference_in_changes_between_members_as_percent_of_their_mean_size": 47.9}, "r²SCAN-D4 against ωB97M-V": {"on_each_member's_sign": {"agree": 6, "disagree": 1, "too_close_to_tell": 2}, "on_each_pair's_order": {"agree": 31, "disagree": 0, "too_close_to_tell": 5}, "mean_difference": -0.878, "mean_absolute_difference_as_percent_of_the_mean_size": 54.8, "mean_absolute_difference_in_changes_between_members_as_percent_of_their_mean_size": 46.4}, "CCSD(T) against ωB97M-V": {"on_each_member's_sign": {"agree": 3, "disagree": 0, "too_close_to_tell": 1}, "on_each_pair's_order": {"agree": 5, "disagree": 0, "too_close_to_tell": 1}, "mean_difference": -0.55, "mean_absolute_difference_as_percent_of_the_mean_size": 33.7, "mean_absolute_difference_in_changes_between_members_as_percent_of_their_mean_size": 24.7}}}, {"quantity": "log₁₀ K of binding, with no outer waters", "methods_and_checks": ["Single points in def2-TZVPD and SMD water, with any CCSD(T) in a local approximation (DLPNO) and near its basis limit, on B3LYP-D4's structures and vibrations of the lowest forms that a learned potential proposed, at 25 °C. Each species' form was chosen by ωB97M-V, allowing for outer waters, and so needn't be its lowest without them, or in another method. Against 553 binding constants that were measured, or follow from measured constants, ωB97M-V's values with no outer waters were 9.3 powers of ten off on average (185% of their mean size), with a mean error of +9.3. The other methods' average misses were: PBE0-D3(BJ) 10.0, r²SCAN-D4 10.1, LC-ωPBE-D3(BJ) 10.4, CCSD(T) 9.1 (on 188). Between like-charged cases that differ only in the ion or the ligand, the 2741 changes were off by 121% of their measured mean size, and 93% of the 1754 of a power of ten or more had the right sign. Within one oxidation state, the 2708 changes were off by 120% of their measured mean size, and 93% of the 1736 of a power of ten or more had the right sign. The check of ωB97M-V, whose marks were 2 powers of ten, 50% and 85%, was missed."], "members": [{"member": "Mn", "note": "[Mn(NH₃)₅(H₂O)]²⁺ + NH₃ ⇌ [Mn(NH₃)₆]²⁺ + H₂O.", "ωB97M-V": 1.0, "PBE0-D3(BJ)": 1.5, "r²SCAN-D4": 1.0, "LC-ωPBE-D3(BJ)": 1.6}, {"member": "Fe", "note": "[Fe(NH₃)₅(H₂O)]²⁺ + NH₃ ⇌ [Fe(NH₃)₆]²⁺ + H₂O.", "ωB97M-V": 1.4, "PBE0-D3(BJ)": 1.9, "r²SCAN-D4": 1.4, "LC-ωPBE-D3(BJ)": 2.0}, {"member": "Co", "note": "[Co(NH₃)₅(H₂O)]²⁺ + NH₃ ⇌ [Co(NH₃)₆]²⁺ + H₂O. Its record lists a doubt.", "ωB97M-V": 1.7, "PBE0-D3(BJ)": 2.2, "r²SCAN-D4": 1.7, "LC-ωPBE-D3(BJ)": 2.3}, {"member": "Ni", "note": "[Ni(NH₃)₅(H₂O)]²⁺ + NH₃ ⇌ [Ni(NH₃)₆]²⁺ + H₂O.", "ωB97M-V": 1.8, "PBE0-D3(BJ)": 2.3, "r²SCAN-D4": 2.0, "LC-ωPBE-D3(BJ)": 2.5}, {"member": "Cu", "note": "[Cu(NH₃)₅]²⁺ + NH₃ ⇌ [Cu(NH₃)₆]²⁺.", "ωB97M-V": -1.9, "PBE0-D3(BJ)": -2.1, "r²SCAN-D4": -2.4, "LC-ωPBE-D3(BJ)": -2.7}, {"member": "Zn", "note": "[Zn(NH₃)₅]²⁺ + NH₃ ⇌ [Zn(NH₃)₆]²⁺.", "ωB97M-V": -1.2, "PBE0-D3(BJ)": -1.4, "r²SCAN-D4": -1.1, "LC-ωPBE-D3(BJ)": -1.9, "CCSD(T)": -2.2}, {"member": "Ru", "note": "[Ru(NH₃)₅(H₂O)]²⁺ + NH₃ ⇌ [Ru(NH₃)₆]²⁺ + H₂O.", "ωB97M-V": 6.2, "PBE0-D3(BJ)": 7.3, "r²SCAN-D4": 6.7, "LC-ωPBE-D3(BJ)": 7.1, "CCSD(T)": 6.8}, {"member": "Hg", "note": "[Hg(NH₃)₅]²⁺ + NH₃ ⇌ [Hg(NH₃)₆]²⁺.", "ωB97M-V": -2.3, "PBE0-D3(BJ)": -2.2, "r²SCAN-D4": -1.8, "LC-ωPBE-D3(BJ)": -2.9, "CCSD(T)": -3.5}, {"member": "Pb", "note": "[Pb(NH₃)₅]²⁺ + NH₃ ⇌ [Pb(NH₃)₆]²⁺. Its record lists a doubt.", "ωB97M-V": -2.6, "PBE0-D3(BJ)": -2.9, "r²SCAN-D4": -2.7, "LC-ωPBE-D3(BJ)": -2.9, "CCSD(T)": -3.0}], "agreement": {"margin": 0.5, "all methods": {"on_each_member's_sign": {"agree": 9, "disagree": 0}, "on_each_pair's_order": {"agree": 29, "disagree": 0, "too_close_to_tell": 7}}, "PBE0-D3(BJ) against ωB97M-V": {"on_each_member's_sign": {"agree": 9, "disagree": 0}, "on_each_pair's_order": {"agree": 30, "disagree": 0, "too_close_to_tell": 6}, "mean_difference": 0.278, "mean_absolute_difference_as_percent_of_the_mean_size": 19.4, "mean_absolute_difference_in_changes_between_members_as_percent_of_their_mean_size": 16.6}, "r²SCAN-D4 against ωB97M-V": {"on_each_member's_sign": {"agree": 9, "disagree": 0}, "on_each_pair's_order": {"agree": 29, "disagree": 0, "too_close_to_tell": 7}, "mean_difference": 0.0778, "mean_absolute_difference_as_percent_of_the_mean_size": 9.5, "mean_absolute_difference_in_changes_between_members_as_percent_of_their_mean_size": 11.0}, "LC-ωPBE-D3(BJ) against ωB97M-V": {"on_each_member's_sign": {"agree": 9, "disagree": 0}, "on_each_pair's_order": {"agree": 29, "disagree": 0, "too_close_to_tell": 7}, "mean_difference": 0.111, "mean_absolute_difference_as_percent_of_the_mean_size": 28.9, "mean_absolute_difference_in_changes_between_members_as_percent_of_their_mean_size": 25.0}, "CCSD(T) against ωB97M-V": {"on_each_member's_sign": {"agree": 4, "disagree": 0}, "on_each_pair's_order": {"agree": 5, "disagree": 0, "too_close_to_tell": 1}, "mean_difference": -0.5, "mean_absolute_difference_as_percent_of_the_mean_size": 26.0, "mean_absolute_difference_in_changes_between_members_as_percent_of_their_mean_size": 21.8}}}, {"quantity": "the product's shortest bond from the centre to that ligand, in Å", "methods_and_checks": ["B3LYP-D4 in C-PCM water, with no outer waters. Each species' form was chosen by ωB97M-V, allowing for outer waters, and so needn't be its lowest without them, or in another method."], "members": [{"member": "Mn", "note": "In [Mn(NH₃)₆]²⁺.", "B3LYP-D4": 2.304}, {"member": "Fe", "note": "In [Fe(NH₃)₆]²⁺.", "B3LYP-D4": 2.235}, {"member": "Co", "note": "In [Co(NH₃)₆]²⁺.", "B3LYP-D4": 2.202}, {"member": "Ni", "note": "In [Ni(NH₃)₆]²⁺.", "B3LYP-D4": 2.158}, {"member": "Cu", "note": "In [Cu(NH₃)₆]²⁺.", "B3LYP-D4": 2.079}, {"member": "Zn", "note": "In [Zn(NH₃)₆]²⁺.", "B3LYP-D4": 2.216}, {"member": "Ru", "note": "In [Ru(NH₃)₆]²⁺.", "B3LYP-D4": 2.149}, {"member": "Hg", "note": "In [Hg(NH₃)₆]²⁺.", "B3LYP-D4": 2.472}, {"member": "Pb", "note": "In [Pb(NH₃)₆]²⁺.", "B3LYP-D4": 2.477}]}]}